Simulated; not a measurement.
{"material": "amorphous Zr₅₅Hf₃₃Al₁₂ oxynitride with 36% N", "family": "amorphous high-κ oxides", "design": {"base": "Zr", "second": "Hf", "second_percent": 33, "third": "Al", "third_percent": 12, "fourth": null, "fourth_percent": 0, "nitrogen": 36}, "nominal_atomic_percent": {"Al": 4.54, "Hf": 12.48, "N": 22.38, "O": 39.79, "Zr": 20.8}, "method": "One cell of this glass, which learned potentials quenched from the melt and DFT then relaxed. One cell's values scatter about the glass's. Springs kept the hot anions from pairing. So fast a quench leaves more disorder than a real glass has, and the composition may really crystallise or unmix. VASP then calculated the cells in r²SCAN+rVV10 at one k-point, without spin. A cell counts as relaxed if no force is over 0.15 eV/Å. A learned potential proposes how the ions follow a strain or a field, and directions in which it slides are pinned. That can leave one cell's modulus a fifth too high. The moduli are Voigt's averages, an upper bound. Neighbours are counted within 1.32 times the cation's usual distance to its three nearest anions, and their means are over the cations. The mean bond length averages each kind of bond's median. The formation energy is from the elements' crystals and molecules, whose runs had their own cutoff and k-meshes, with no correction. The electrons' responses are plain r²SCAN's. The spectrum is of independent electrons on a finer mesh, with the empty bands raised by HSE06's shift. Tauc's line is fitted where α is 30,000 to 200,000 per cm, and no gap is given where it ends well below the cells' lowest transitions. The index is at 633 nm, from ε∞ in a finite field, with that spectrum's dispersion.", "check_against_measurements": {"summary": "Against measurements on dense films and bulk glasses of oxides and oxynitrides, this method's mean error, and its root-mean-square error in a change, were: density 1% low and 5% (45 cases); Young's modulus 18% low and 21% (29 cases); index 1% high and 3% (34 cases); dielectric constant κ 3% low and 37% (76 cases); Tauc gap 13% low and 23% (31 cases, and 1 with no value). Over amorphous materials of all sorts, they were 1% high and 2% for 50 bond lengths, and 1% high and 13% for 53 coordination numbers. No formation energy or thermal conductivity was compared.", "properties": {"density": {"bar": "met", "least_change_taken_as_resolved": "12%"}, "Young's modulus": {"bar": "missed, with an error in a change of 21% (23% among films), against a bar of 11% and 64% for predicting no change", "least_change_taken_as_resolved": "26%"}, "refractive index": {"bar": "missed, with an error in a change of 4.1% among films, against a bar of 3.5% and 19% for predicting no change", "least_change_taken_as_resolved": "7%"}, "dielectric constant κ": {"bar": "missed, with an error in a change of 37% (45% among films), against a bar of 15% and 90% for predicting no change", "least_change_taken_as_resolved": "57%"}, "Tauc gap": {"bar": "missed, with an error in a change of 23%, against a bar of 9% and 39% for predicting no change", "least_change_taken_as_resolved": "26%"}, "mean bond length": {"bar": "missed, with an error in a change of 2.7% among films, against a bar of 2% and 22% for predicting no change", "least_change_taken_as_resolved": "4%"}, "mean coordination number": {"bar": "missed, with an error in a change of 13% (15% among films), against a bar of 10% and 69% for predicting no change", "least_change_taken_as_resolved": "17%"}}}, "known_limit": "In the comparison with measurements, five of nine films with much La or Zr had a calculated κ of 1.6 to 1.8 times the measured one, though two of LaLuO₃ had a third too little. So a rise in κ that comes from adding either may not be real.", "atoms_in_the_cell": {"Al": 4, "Hf": 12, "N": 22, "O": 39, "Zr": 21}, "density_g_per_cm3": 6.768, "youngs_modulus_gpa": 153.023, "mean_coordination": 5.892, "mean_bond_length_angstrom": 2.123, "formation_energy_ev_per_atom": -2.834, "static_dielectric_constant": 23.196, "refractive_index": 2.397, "tauc_gap_ev": 3.276, "bulk_modulus_gpa": 140.609, "shear_modulus_gpa": 58.024, "electronic_dielectric_constant": 5.415, "hse06_gap_between_levels_at_gamma_ev": 2.85, "failures": [], "structure_from_the_learned_potential": {"cubic_cell_side_angstrom": 10.819, "positions_angstrom": {"Al": [[1.962, 9.989, 10.789], [0.515, 8.475, 5.715], [4.634, 10.357, 9.721], [1.321, 2.791, 3.737]], "Hf": [[10.723, 7.103, 10.707], [1.343, 8.994, 2.574], [5.514, 7.94, 7.17], [9.267, 3.45, 8.478], [3.864, 2.956, 6.717], [8.057, 8.706, 5.475], [6.306, 0.564, 4.255], [4.053, 9.018, 4.501], [9.972, 9.872, 8.698], [7.402, 8.321, 10.47], [1.412, 4.493, 8.462], [10.036, 0.711, 0.791]], "N": [[8.038, 1.756, 4.71], [5.939, 1.096, 9.113], [4.988, 7.159, 4.215], [8.633, 10.304, 10.307], [5.643, 1.638, 6.02], [10.395, 10.2, 2.193], [3.567, 7.918, 6.399], [5.173, 4.449, 5.418], [8.405, 10.104, 7.131], [0.537, 0.129, 10.017], [2.981, 3.09, 8.67], [8.442, 4.186, 2.079], [9.669, 7.957, 9.134], [1.187, 8.394, 0.578], [7.032, 7.15, 8.845], [3.372, 0.846, 10.349], [2.664, 2.791, 2.276], [2.709, 2.497, 4.983], [1.956, 9.631, 4.697], [5.921, 9.616, 5.708], [5.635, 4.947, 2.658], [9.693, 7.37, 6.104]], "O": [[6.058, 7.356, 0.836], [5.433, 1.905, 0.77], [7.689, 4.662, 7.769], [0.238, 5.624, 1.374], [2.948, 5.307, 3.364], [10.689, 7.67, 3.273], [8.013, 1.444, 1.682], [0.157, 4.174, 3.96], [2.644, 4.852, 6.806], [7.623, 9.806, 3.687], [4.439, 6.557, 8.429], [5.901, 9.912, 0.163], [9.384, 5.18, 9.845], [5.467, 9.504, 8.386], [5.443, 3.604, 7.968], [3.169, 9.218, 9.613], [1.131, 3.87, 10.537], [8.88, 7.698, 0.911], [10.378, 4.953, 7.488], [9.954, 9.676, 5.025], [4.579, 10.677, 3.33], [0.307, 0.481, 7.118], [3.273, 8.22, 2.681], [0.331, 2.732, 8.301], [7.065, 6.998, 6.237], [8.308, 4.511, 4.904], [9.045, 2.489, 10.262], [8.236, 7.128, 3.87], [0.155, 1.594, 4.552], [10.613, 2.451, 1.901], [1.235, 6.809, 5.214], [8.343, 2.051, 7.322], [5.579, 2.245, 3.144], [1.011, 8.788, 7.445], [5.988, 4.163, 10.565], [2.262, 10.608, 1.657], [3.032, 0.887, 7.208], [1.396, 6.389, 9.22], [3.51, 5.66, 0.633]], "Zr": [[9.244, 2.951, 3.498], [4.702, 2.556, 9.733], [9.877, 4.052, 0.632], [6.993, 3.253, 6.15], [1.78, 0.614, 5.622], [6.499, 0.196, 7.326], [2.056, 4.646, 1.355], [8.919, 6.522, 7.834], [9.462, 0.686, 5.861], [4.224, 3.641, 3.71], [6.535, 5.875, 4.357], [10.085, 6.107, 4.536], [4.585, 6.737, 1.996], [6.595, 3.498, 1.63], [3.758, 1.097, 1.755], [3.137, 6.137, 5.314], [1.801, 1.351, 8.807], [6.001, 5.398, 8.973], [9.069, 8.785, 2.613], [2.547, 7.811, 8.302], [7.11, 0.713, 10.815]]}}, "structure_relaxed_by_dft": {"cubic_cell_side_angstrom": 10.774, "positions_angstrom": {"Al": [[1.978, 9.988, 10.712], [0.455, 8.412, 5.65], [4.649, 10.361, 9.713], [1.436, 2.886, 3.852]], "Hf": [[10.598, 7.081, 10.658], [1.29, 8.939, 2.526], [5.473, 7.859, 7.302], [9.228, 3.327, 8.405], [4.024, 3.073, 6.779], [7.96, 8.649, 5.452], [6.258, 0.58, 4.319], [4.032, 8.973, 4.512], [9.929, 9.741, 8.57], [7.354, 8.328, 10.242], [1.371, 4.425, 8.413], [10.011, 0.692, 0.639]], "N": [[8.108, 1.715, 4.632], [5.827, 1.162, 9.112], [5.0, 7.178, 4.128], [8.527, 10.318, 10.131], [5.72, 1.701, 6.121], [10.306, 10.13, 2.083], [3.535, 7.841, 6.386], [5.222, 4.451, 5.456], [8.446, 10.017, 7.028], [0.516, 0.072, 9.89], [2.928, 2.976, 8.592], [8.532, 4.202, 2.071], [9.401, 7.882, 9.102], [1.227, 8.339, 0.454], [6.884, 6.914, 8.806], [3.323, 0.845, 10.385], [2.651, 2.819, 2.342], [2.797, 2.656, 5.085], [1.903, 9.527, 4.664], [5.88, 9.605, 5.809], [5.672, 4.953, 2.687], [9.607, 7.27, 6.056]], "O": [[5.869, 7.15, 0.544], [5.353, 1.908, 0.882], [7.765, 4.431, 7.536], [0.269, 5.603, 1.295], [3.011, 5.4, 3.222], [10.598, 7.604, 3.133], [7.963, 1.469, 1.728], [0.217, 4.174, 3.878], [2.657, 4.935, 6.867], [7.479, 9.775, 3.681], [4.197, 6.849, 8.654], [5.862, 9.894, 0.279], [9.384, 5.12, 9.712], [5.735, 9.397, 8.569], [5.148, 4.088, 8.333], [3.145, 9.328, 9.421], [1.19, 3.838, 10.481], [8.705, 7.722, 0.878], [10.353, 4.828, 7.384], [9.856, 9.551, 4.872], [4.461, 10.736, 3.472], [0.423, 0.49, 6.949], [3.276, 8.252, 2.615], [0.338, 2.632, 8.298], [6.988, 6.981, 6.248], [8.354, 4.523, 4.78], [8.978, 2.422, 10.221], [8.166, 7.128, 3.837], [0.284, 1.594, 4.452], [10.582, 2.385, 1.73], [1.195, 6.768, 5.12], [8.381, 1.88, 7.242], [5.634, 2.28, 3.267], [0.83, 8.746, 7.404], [6.22, 4.013, 10.637], [2.166, 10.579, 1.656], [3.144, 0.725, 7.118], [1.251, 6.348, 9.173], [3.714, 5.396, 0.48]], "Zr": [[9.336, 2.851, 3.37], [4.656, 2.664, 9.801], [9.87, 4.014, 0.563], [7.181, 3.221, 6.003], [1.933, 0.621, 5.547], [6.586, 0.235, 7.398], [2.091, 4.613, 1.31], [8.785, 6.342, 7.755], [9.525, 0.626, 5.747], [4.268, 3.676, 3.711], [6.527, 5.868, 4.375], [9.993, 6.049, 4.443], [4.52, 6.695, 2.058], [6.682, 3.441, 1.709], [3.669, 1.085, 1.782], [3.073, 6.125, 5.324], [1.854, 1.242, 8.67], [5.51, 5.722, 9.694], [8.955, 8.779, 2.597], [2.401, 7.803, 8.317], [7.049, 0.748, 0.051]]}}, "run_times": ["melt and quench on the learned potential PET-MAD-S 1.6 (with VASP's single points, to correct its pressure), 6 runs (98 to 103 atoms): 8,035 to 10,134 s each on 4 vCPUs (AMD EPYC).", "r²SCAN+rVV10 relaxation in VASP, 6 runs (98 to 103 atoms): 451 to 1,927 s each on 16 vCPUs (AMD EPYC, Intel Xeon).", "r²SCAN response to a field in VASP, 4 runs (98 to 103 atoms): 1,530 to 1,889 s each on 16 vCPUs (AMD EPYC, Intel Xeon).", "r²SCAN+rVV10 force constants in VASP, 4 runs (98 to 103 atoms): 444 to 1,410 s each on 16 vCPUs (AMD EPYC, Intel Xeon).", "r²SCAN+rVV10 elastic constants in VASP, 6 runs (98 to 103 atoms): 758 to 2,167 s each on 16 vCPUs (AMD EPYC, Intel Xeon).", "HSE06 levels in VASP, 4 runs (98 to 103 atoms): 196 to 310 s each on 16 vCPUs (AMD EPYC, Intel Xeon).", "r²SCAN optical spectrum in VASP, 4 runs (98 to 103 atoms): 464 to 785 s each on 16 vCPUs (AMD EPYC, Intel Xeon)."]}